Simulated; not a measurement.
{"formula": "Ti7TaN8", "space_group": "Fm-3m", "property": "dilute substitutional solute", "of": {"solute": "Zr"}, "method": {"name": "r²SCAN supercell, relaxed in a fixed cell and corrected for its strain", "program": "dft", "known_error": "In pure non-magnetic metals, plain r²SCAN missed 22 measured heats of solution by 0.13 eV on average and up to 0.5, 32 changes of volume by 0.6 Å³ and up to 3.8, with transition metals' the worst, and 18 bindings with a vacancy by 0.07 eV and up to 0.2, and all three heats at saturation were 0.3 to 0.7 eV too high; no compound was checked."}, "notes": ["One atom of Zr took the place of one of Ta or Ti or N in a supercell of 96 atoms that repeats every 10.4 Å, and the atoms were relaxed in the fixed cell. Each of five unlike sites was calculated.", "No site between the atoms was calculated. Each relaxation kept its starting symmetry, so a lower form with less would have been missed. Zero-point motion and the entropy of vibrations are left out.", "An element's sites are numbered in the order in which the structure lists them.", "The values leave out spin–orbit coupling."], "structure": {"cell": {"a": 8.513}, "sites": [["Ti", "4a", 0, 0, 0], ["Ti", "24d", 0, 0.25, 0.25], ["Ta", "4b", 0.5, 0.5, 0.5], ["N", "8c", 0.25, 0.25, 0.25], ["N", "24e", 0.2483, 0, 0]], "relaxed_in": "r²SCAN", "starting_structure": "an ordered model of a disordered alloy, made by putting other elements into a structure from the Materials Project or the Crystallography Open Database and relaxing it with the learned potential PET-OMat"}, "values": {"replaces": "Ta", "heat_of_solution_from_its_element_eV": -2.7, "chemical_potential_of_the_replaced_atom_for_that_heat_from_its_element_eV": -1.56, "heat_of_solution_at_saturation_eV": 0.05, "change_of_volume_Å3_per_solute_atom": 2.9}, "ground_state": {"method": "r²SCAN", "program": "dft", "energy_above_hull_meV_per_atom": 30, "magnetic_order": "none"}, "notes_on_the_results": {"notes": ["Its heat of solution on Ta is −2.70 eV, counted from ω-Zr (space group P6/mmm, lower in r²SCAN than its usual form), so dissolving it gives off heat. That is for the growth of the host that favours the solute most, with a chemical potential, counted from the element at 0 K, of −1.56 eV for Ta, in equilibrium with solid TiN from the Materials Project and solid TiTa₉N₁₂ from our own calculations. It would be −2.29 eV on Ti1, −2.25 eV on Ti2, 9.49 eV on N2 and 9.84 eV on N1, in the growth that favours each. So those differences aren't site preferences. In a growth in which the host is poorest in Ta, the Zr prefers the site of Ta to that of Ti1 by 0.42 eV. In a growth in which the host is poorest in Ti, the Zr prefers the site of Ta to that of Ti1 by 0.42 eV. In a growth in which the host is poorest in N, the Zr prefers the site of Ta to that of Ti1 by 0.42 eV. At saturation the heat on Ta is 0.05 eV, with chemical potentials, counted from the elements at 0 K, of −2.75 eV for Zr and −1.56 eV for Ta, in equilibrium with solid TiN from the Materials Project and solid ZrN from our own calculations. That heat depends on how stable solid ZrN really is, for which only a predicted structure was used. The higher that is, the less dissolves. The host lies 30 meV per atom above its competing phases, which set the chemical potentials. Its own atoms' are on average that much higher, and one element's may be several times that, which would shift the heats.", "Relaxing moves the nearest atoms: 6 N by 0.05 Å outwards on average. By the cell's stress and the host's bulk modulus, each atom of Zr would swell the crystal by 2.9 Å³, or 31% of a mean atom's volume. The Zr has next to no moment."]}, "run_times": {"this_property": ["Choice of a supercell: 6 s on 16 vCPUs (AMD EPYC).", "r²SCAN single point, 3 runs (16 atoms, 1,080 k-points): 57 to 68 s each on 4 vCPUs (AMD EPYC), summing to 3.2 min.", "r²SCAN single point, 10 runs (96 atoms): from 63 s (3×3×3 k-mesh, spin-polarised) to 7.0 min (180 k-points) on 16 vCPUs (AMD EPYC), summing to 30 min.", "r²SCAN relaxation in a fixed cell, 10 runs (96 atoms, 3×3×3 k-mesh): from 46 s (4 steps) to 5.4 min (14 steps) on 16 vCPUs, summing to 20 min.", "Together these used 14 vCPU-hours.", "Its runs, timed or not, include those on the perfect crystal, but not any shared ones behind its elements' energies and its competing phases."]}}